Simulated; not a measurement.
{"formula": "CaCo2(PO4)2", "space_group": "C2/c", "property": "Bader charges", "method": {"name": "r²SCAN+U (U = 2.3 eV on Co), with Bader's analysis of the density", "program": "our DFT code", "known_error": "In our tests on over 100 crystals, our DFT code's and VASP's mean charges of an element differed by 0.01 e in the median, and by about 0.3 e at most, in perchlorates, where our DFT code's match a calculation with all the electrons."}, "notes": ["Sites are numbered by element in the order of the structure's list, and are given only where an element's atoms differ by 0.05 e or more.", "A Bader charge is not an oxidation state: in a salt it's usually smaller, and in an alloy it also counts how the atoms share the space.", "Our own script averages the atoms' charges, and gives any maximum of the density on a bond between two like atoms of a non-metal or metalloid to those atoms.", "The remaining notes are on the crystal's structure and ground state.", "In our tests on oxides, the gap in r²SCAN with a U missed measured ones by 0.5 eV on average, and was about as often too wide as too narrow.", "r²SCAN+U can choose the wrong magnetic order, or give one to a crystal that really has none."], "caution": "The crystal's structure or ground state is in some doubt; see the notes after the results.", "values": {"mean_charges_e": {"Ca": 1.67, "Co": 1.46, "P": 3.88, "O": -1.54}, "charges_of_unlike_sites_e": {"O1": -1.54, "O2": -1.53, "O3": -1.55, "O4": -1.55, "O5": -1.52, "O6": -1.57, "O7": -1.53, "O8": -1.55}, "mean_basin_volumes_Å3": {"Ca": 12.1, "Co": 10.4, "P": 2.8, "O": 14.9}}, "structure": {"cell": {"a": 16.36, "b": 5.072, "c": 17.438, "beta": 119.32}, "sites": [["Ca", "8f", 0.1657, 0.1614, 0.1493], ["Co", "4c", 0.25, 0.25, 0], ["Co", "4e", 0, 0.0504, 0.25], ["Co", "8f", 0.0923, 0.1993, 0.4615], ["P", "8f", 0.0169, 0.2948, 0.6084], ["P", "8f", 0.2127, 0.2198, 0.3689], ["O", "8f", 0.0281, 0.403, 0.116], ["O", "8f", 0.0623, 0.1544, 0.6982], ["O", "8f", 0.0878, 0.2207, 0.9471], ["O", "8f", 0.0715, 0.1854, 0.564], ["O", "8f", 0.1104, 0.2286, 0.3512], ["O", "8f", 0.2217, 0.309, 0.2902], ["O", "8f", 0.229, 0.0869, 0.5537], ["O", "8f", 0.2467, 0.4413, 0.1012]], "relaxed_in": "r²SCAN+U (U = 2.3 eV on Co)", "starting_structure": "a calculated one from the Materials Project"}, "ground_state": {"method": "r²SCAN+U", "program": "our DFT code", "energy_above_hull_meV_per_atom": 6, "magnetic_order": "ferrimagnetic", "kind_of_order_is_decided_in_this_method": false}, "notes_on_the_results": {"notes": ["The remaining notes are on the crystal's structure and ground state.", "The crystal's relaxation moved far from the starting structure.", "The crystal lies 6 meV per atom above another structure of this formula, one built by analogy with a form of CaZn₂P₂O₈, in space group P-1.", "The magnetic order is undecided, since the lowest states are too close to rank with confidence.", "The gap depends on the order: in r²SCAN+U and on the same k-points, another state, with opposed spins and no net moment, has a gap that is 0.10 eV wider."]}, "run_times": {"this_property": ["Our DFT code, r²SCAN+U single point with Bader charges (52 atoms, 100 k-points, spin-polarised): 3.6 min on 16 vCPUs (AMD EPYC)."]}}